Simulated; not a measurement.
{"formula": "Hf5NiSn3", "space_group": "P6_3/mcm", "property": "plasma frequency and Fermi velocity", "method": {"name": "r²SCAN", "program": "The DFT code and BoltzTraP2 26.3.1", "known_error": "In our tests on 28 metals, its plasma frequencies missed the measured ones by 13% in the median and were mostly too high, most of all in the magnets Fe and FeSn, at 1.7 and 2.6 times the measured."}, "notes": ["BoltzTraP2 interpolated the bands from 324 irreducible k-points. The sums over the Fermi surface are at 300 K, without spin–orbit coupling. The plasma frequency is Drude's, unscreened. All electrons are taken to have one mean free path λ, which isn't calculated. Correlations that make electrons heavier are left out."], "structure": {"cell": {"a": 8.541, "c": 5.779}, "sites": [["Hf", "4d", "1/3", "2/3", 0], ["Hf", "6g", 0.252, 0, 0.25], ["Ni", "2b", 0, 0, 0], ["Sn", "6g", 0.6068, 0, 0.25]], "relaxed_in": "r²SCAN", "starting_structure": "a calculated one from the Materials Project"}, "values": {"plasma_frequency_eV": 2.96, "rms_fermi_velocity_1e5_m_per_s": 2.91, "resistivity_times_mean_free_path_1e-16_ohm_m2": 17.8, "lowest_plasma_frequency_eV": 2.16, "highest_plasma_frequency_eV": 4.12, "resistivity_times_mean_free_path_along_best_axis_1e-16_ohm_m2": 10.2, "resistivity_times_mean_free_path_along_worst_axis_1e-16_ohm_m2": 28.3}, "ground_state": {"method": "r²SCAN", "program": "dft", "energy_above_hull_meV_per_atom": 42, "magnetic_order": "none"}, "notes_on_the_results": {"notes": ["The plasma frequency is 2.16 eV in the ab plane and 4.12 along c, with a root mean square of 2.96. On their own k-mesh, these sums have 0.80 states per eV and atom at the Fermi level.", "The resistivity times λ is 28.3 × 10⁻¹⁶ Ω m² in the ab plane and 10.2 along c, with a harmonic mean of 17.8."]}, "run_times": {"this_property": ["r²SCAN single point with band energies, 7 runs (18 atoms, 175 k-points): from 17 s (bands at 35 k-points) to 77 s (bands at 320 k-points) on 16 vCPUs (AMD EPYC), summing to 5.8 min.", "BoltzTraP2, band interpolation and Boltzmann transport, 4 runs (18 atoms, 12 bands): from 3 s (35 irreducible k-points) to 5 s (70 irreducible k-points) on 4 vCPUs, summing to 16 s.", "Together these used 95 vCPU-minutes."]}}